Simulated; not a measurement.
{"series": "CH3CH2OH* + F* → CH3CH2O* + HF* on Rh(111)", "what_changes": "the layer that covers the face", "about": "These values are gathered from the members' own records, and the series may have further members that aren't given here. A pair of members is compared in the methods that have both. The methods disagree on it if two put it in opposite orders, each by more than any stated margin, and it's otherwise too close to tell if one is within that margin. Signs are counted likewise. A percentage is null where the mean size is within the margin. Agreement between methods doesn't show that they're right.", "quantities": [{"quantity": "the top above the reactants, in eV", "methods_and_checks": ["Plane-wave PAW DFT. rev-vdW-DF2 made the structures and vibrations, from starts that learned potentials proposed, and r²SCAN+rVV10, optB88-vdW and RPBE are single points on those structures. optB88-vdW is close kin to rev-vdW-DF2, so their agreement shows little. RPBE has no dispersion, so it binds large fragments too weakly, to the slab and to each other. A star marks what is adsorbed. Energies are electronic, with no zero-point energy unless they say so. PET-MAD ran with D3 dispersion. A covered cell keeps its whole layer, and no barrier to getting through that is counted. Against 15 barriers of small molecules on Ru, Rh, Ir and NiAl, derived from measurements (three are those of functionals that match molecular beams, one of them RPBE), the mean absolute error was 0.41 eV (46% of the mean size) in rev-vdW-DF2, 0.50 (55%) in r²SCAN+rVV10, 0.35 (39%) in optB88-vdW and 0.16 (18%) in RPBE. On average rev-vdW-DF2 put the 7 from the gas 0.56 eV (77%) too low, the 5 splittings on the surface 0.29 eV (31%) too low and the 3 recombinations 0.28 eV (22%) too high. In rev-vdW-DF2, 29 differences between them of over 0.2 eV (0.87 on average) were 58% off, and 86% had the right sign. So rev-vdW-DF2 missed our pass mark (0.2 eV and 25%, with differences under 50% off and 85% right in sign). RPBE met it. Trends between faces are barely tested. No measured case had a halogen, a precursor or a large ligand, or was on Mo or a silicide. That check is of clean faces. Among spectators only two values were checked, water's binding among O on Ru and CO's barrier to burning among O on Rh (with 0.44 of a layer, against the measured 0.5), and the mean absolute error was 0.18 eV (20% of the mean size) in rev-vdW-DF2, 0.33 (37%) in r²SCAN+rVV10, 0.18 (21%) in optB88-vdW and 0.27 (30%) in RPBE. These are too few for a pass."], "members": [{"member": "none", "rev-vdW-DF2": 0.05, "r²SCAN+rVV10": 0.18, "optB88-vdW": 0.07, "RPBE": -0.05}, {"member": "F*, 10 in the cell, or 9.9 a nm²", "note": "Its own record lists doubts.", "rev-vdW-DF2": 0.67, "r²SCAN+rVV10": 0.77, "optB88-vdW": 0.67, "RPBE": 0.68}], "agreement": {"margin": 0.05, "all methods but RPBE": {"on_each_member's_sign": {"agree": 1, "disagree": 0, "too_close_to_tell": 1}, "on_each_pair's_order": {"agree": 1, "disagree": 0}}, "all methods": {"on_each_member's_sign": {"agree": 1, "disagree": 0, "too_close_to_tell": 1}, "on_each_pair's_order": {"agree": 1, "disagree": 0}}, "r²SCAN+rVV10 against rev-vdW-DF2": {"on_each_member's_sign": {"agree": 1, "disagree": 0, "too_close_to_tell": 1}, "on_each_pair's_order": {"agree": 1, "disagree": 0}, "mean_difference": 0.115, "mean_absolute_difference_as_percent_of_the_mean_size": 31.9, "mean_absolute_difference_in_changes_between_members_as_percent_of_their_mean_size": 4.8}, "optB88-vdW against rev-vdW-DF2": {"on_each_member's_sign": {"agree": 1, "disagree": 0, "too_close_to_tell": 1}, "on_each_pair's_order": {"agree": 1, "disagree": 0}, "mean_difference": 0.01, "mean_absolute_difference_as_percent_of_the_mean_size": 2.8, "mean_absolute_difference_in_changes_between_members_as_percent_of_their_mean_size": 3.2}, "RPBE against rev-vdW-DF2": {"on_each_member's_sign": {"agree": 1, "disagree": 0, "too_close_to_tell": 1}, "on_each_pair's_order": {"agree": 1, "disagree": 0}, "mean_difference": -0.045, "mean_absolute_difference_as_percent_of_the_mean_size": 15.3, "mean_absolute_difference_in_changes_between_members_as_percent_of_their_mean_size": 17.7}}}]}